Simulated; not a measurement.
{"formula": "Mg7Al", "space_group": "Fm-3m", "property": "Bader charges", "method": {"name": "r²SCAN, with Bader's analysis of the density", "program": "our DFT code", "known_error": "In our tests on over 100 crystals, our DFT code's and VASP's mean charges of an element differed by 0.01 e in the median, and by about 0.3 e at most, in perchlorates, where our DFT code's match a calculation with all the electrons."}, "notes": ["Sites are numbered by element in the order of the structure's list, and are given only where an element's atoms differ by 0.05 e or more.", "A Bader charge is not an oxidation state: in a salt it's usually smaller, and in an alloy it also counts how the atoms share the space.", "Our own script averages the atoms' charges, and gives any maximum of the density on a bond between two like atoms of a non-metal or metalloid to those atoms.", "Electrons between the atoms, as in an electride, count as an atom's unless the density has a maximum there."], "caution": "The crystal's structure or ground state is in some doubt; see the notes after the results.", "values": {"mean_charges_e": {"Mg": 0.41, "Al": -2.84}, "charges_of_unlike_sites_e": {"Mg1": -2.14, "Mg2": 0.83}, "mean_basin_volumes_Å3": {"Mg": 17.9, "Al": 48.6}}, "structure": {"cell": {"a": 8.855}, "sites": [["Mg", "4a", 0, 0, 0], ["Mg", "24d", 0, 0.25, 0.25], ["Al", "4b", 0.5, 0.5, 0.5]], "relaxed_in": "r²SCAN", "starting_structure": "a calculated one from the Alexandria database"}, "ground_state": {"method": "r²SCAN", "program": "our DFT code", "energy_above_hull_meV_per_atom": 36, "magnetic_order": "none"}, "notes_on_the_results": {"notes": ["The remaining notes are on the crystal's structure and ground state.", "Another structure of this formula, one from the Materials Project in space group P-6m2, lies 15 meV per atom below the crystal."]}, "run_times": {"this_property": ["Our DFT code, r²SCAN single point with Bader charges (8 atoms, 8×8×8 k-mesh): 55 s on 4 vCPUs (Intel Xeon)."]}}